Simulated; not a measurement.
{"formula": "Co2F5", "space_group": "Cc", "property": "orbital make-up of the electronic states", "method": {"name": "r²SCAN+U (U = 2.3 eV on Co), with Löwdin's projections of the states", "program": "our DFT code", "known_error": "In our tests on eleven compounds of Cr to Ni, VASP's U, which acts on other orbitals than our DFT code's, gave the d states 1 to 9 points more of the valence edge, in one made the lowest empty state another band's, and moved the d states' centre up by up to 0.4 eV and the anion's p down by up to 0.6 in the five where those were compared, while another choice of orbitals often changes a share by 10 to 60% of itself."}, "notes": ["Our DFT code projects the states on free atoms' orbitals, made orthogonal by Löwdin's method, and our own script averages over energy, so counts and shares are approximate.", "A shell's centre is the mean energy of the middle 80% of its filled states, over all its element's atoms, and its marks are the means around their 10% and 90% points. Its count includes its share of the bonds, so a formally empty shell has one too.", "What a shell has below the lowest energy that is counted, as in the 2s bands of N, O and F, is left out, so its count can be short.", "Energies are from the valence-band top, and states are counted down to −12 eV. A shell may have gaps between its marks, so its centre is a mean and needn't be a level. Weight in a distant band can pull a mark far out, and the centre too.", "The U lowers the filled states of the shell that it acts on and raises the empty ones, so these figures depend on its size.", "The shares of the highest filled and the lowest empty state are means over any states that are degenerate with them. Those within 0.3 eV can differ, since a flatter band nearby can outweigh that state.", "The rest of the states lies in shells that aren't named, such as most elements' outer s, or in no orbital, as between the atoms. Most metals' empty p shells aren't projected on, so their neighbours' counts and shares take in part of that weight.", "The remaining notes are on the crystal's structure and ground state.", "In our tests on five chlorides and bromides, the gap in r²SCAN with a U was up to 1.5 eV too narrow. We have tested no fluoride, whose gap may be several eV too narrow.", "r²SCAN+U can choose the wrong magnetic order, or give one to a crystal that really has none.", "With a U, an order of the d orbitals can distort a crystal far more than it really does."], "caution": "The crystal's structure or ground state is in some doubt; see the notes after the results.", "values": {"filled_shells": {"Co 3d": {"electrons_per_atom": 6.9, "centre_eV": -3.84, "lower_mark_eV": -7.6, "upper_mark_eV": -0.5}, "F 2p": {"electrons_per_atom": 5.7, "centre_eV": -3.81, "lower_mark_eV": -5.9, "upper_mark_eV": -2.0}}, "shares_within_0.3_eV_of_the_valence_band_top_percent": {"Co 3d": 86, "F 2p": 13, "the rest": 1}, "shares_within_0.3_eV_of_the_conduction_band_bottom_percent": {"Co 3d": 87, "F 2p": 13, "the rest": 1}, "shares_of_the_highest_filled_state_percent": {"Co 3d": 81, "F 2p": 18}, "shares_of_the_lowest_empty_state_percent": {"Co 3d": 87, "F 2p": 12, "the rest": 1}}, "structure": {"cell": {"a": 4.821, "b": 9.83, "c": 7.295, "beta": 109.26}, "sites": [["Co", "4a", 0, 0.0231, 0], ["Co", "4a", 0.1394, 0.2735, 0.7813], ["F", "4a", 0.1175, 0.4146, 0.9377], ["F", "4a", 0.2308, 0.1314, 0.6499], ["F", "4a", 0.3311, 0.3265, 0.325], ["F", "4a", 0.3661, 0.1584, 0.0325], ["F", "4a", 0.4572, 0.3987, 0.7482]], "relaxed_in": "r²SCAN+U (U = 2.3 eV on Co)", "starting_structure": "a calculated one from the Open Quantum Materials Database"}, "ground_state": {"method": "r²SCAN+U", "program": "our DFT code", "energy_above_hull_meV_per_atom": 65, "magnetic_order": "antiferromagnetic"}, "notes_on_the_results": {"notes": ["The remaining notes are on the crystal's structure and ground state.", "The crystal's relaxation began in space group Fdd2 with 14 atoms in the primitive cell, and didn't keep that symmetry.", "Against the structure on which the magnetic orders were first compared, the lowest one's relaxation shifts atoms by up to 0.10 Å.", "The electrons with a U may settle in several states, and this is the lowest that a search found in this cell."]}, "run_times": {"this_property": ["Our DFT code, r²SCAN+U single point with density of states (28 atoms, 60 k-points, 616-point k-mesh for the density of states, spin-polarised): 7.7 min on 16 vCPUs (AMD EPYC)."]}}